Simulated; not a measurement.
{"formula": "NbRu3Al2", "space_group": "P4/mmm", "property": "plasma frequency and Fermi velocity", "method": {"name": "r²SCAN", "program": "The DFT code and BoltzTraP2 26.3.1", "known_error": "In our tests on 28 metals, its plasma frequencies missed the measured ones by 13% in the median and were mostly too high, most of all in the magnets Fe and FeSn, at 1.7 and 2.6 times the measured."}, "notes": ["BoltzTraP2 interpolated the bands from 216 irreducible k-points. The sums over the Fermi surface are at 300 K, without spin–orbit coupling. The plasma frequency is Drude's, unscreened. All electrons are taken to have one mean free path λ, which isn't calculated. Correlations that make electrons heavier are left out."], "values": {"plasma_frequency_eV": 4.69, "rms_fermi_velocity_1e5_m_per_s": 6.02, "resistivity_times_mean_free_path_1e-16_ohm_m2": 14.4, "lowest_plasma_frequency_eV": 4.57, "highest_plasma_frequency_eV": 4.75, "resistivity_times_mean_free_path_along_best_axis_1e-16_ohm_m2": 13.3, "resistivity_times_mean_free_path_along_worst_axis_1e-16_ohm_m2": 15.0}, "structure": {"cell": {"a": 3.075, "c": 9.008}, "sites": [["Nb", "1a", 0, 0, 0], ["Ru", "1d", 0.5, 0.5, 0.5], ["Ru", "2h", 0.5, 0.5, 0.1707], ["Al", "2g", 0, 0, 0.3442]], "relaxed_in": "r²SCAN", "starting_structure": "a calculated one from the Alexandria database"}, "ground_state": {"method": "r²SCAN", "program": "dft", "energy_above_hull_meV_per_atom": 63, "magnetic_order": "none"}, "notes_on_the_results": {"notes": ["The plasma frequency is 4.75 eV in the ab plane and 4.57 along c, with a root mean square of 4.69. On their own k-mesh, these sums have 0.33 states per eV and atom at the Fermi level.", "The resistivity times λ is 15.0 × 10⁻¹⁶ Ω m² in the ab plane and 13.3 along c, with a harmonic mean of 14.4."]}, "run_times": {"this_property": ["r²SCAN single point with band energies, 3 runs (6 atoms, 486 k-points): from 9 s (bands at 98 k-points) to 16 s (bands at 320 k-points) on 4 vCPUs (AMD EPYC), summing to 35 s.", "BoltzTraP2, band interpolation and Boltzmann transport, 2 runs (6 atoms, 6 bands): 14 s (98 irreducible k-points) and 15 s (216 irreducible k-points) on 4 vCPUs (AMD EPYC).", "Together these used 4.3 vCPU-minutes."]}}